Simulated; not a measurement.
{"formula": "MgSb2O6", "space_group": "P4_2/mnm", "property": "Seebeck coefficient against doping and temperature", "of": {"carriers": "electrons"}, "method": {"name": "Boltzmann equation at a constant relaxation time, on r²SCAN's bands with spin–orbit coupling", "program": "The DFT code and BoltzTraP2 26.3.1", "known_error": "In our only tests with gaps over 1 eV in r²SCAN, on three oxides and TiCoSb, whose gaps reach 2.2 eV, it fell short of all 14 measured coefficients, typically by a third. Our checks add no k-points between the lines that a note describes, so a value can occasionally be off by several times what they show, above all where many bands cross near an edge, as in a supercell."}, "notes": ["Each mass is that of one parabolic band with as many electrons and the same conductivity or Seebeck coefficient.", "The values without an axis are for grains of all orientations side by side.", "While one sign of carrier conducts, the coefficient depends on how the relaxation time changes with energy, and not on its length. The second set of values has scattering in proportion to the density of states, which in doped crystals missed measurements by more, nearly always falling short, and sometimes had the wrong sign.", "The highest power factor is sought among the dopings of 10¹⁷ to 10²¹ per cm³ that give the coefficient the carriers' own sign, and leave the Fermi level within 0.5 eV of the gap.", "Doping only moves the Fermi level in the static crystal's bands, which is crude at 10²¹ per cm³. Phonon drag and polarons are left out, and whether the crystal can be so doped or so heated isn't calculated.", "The remaining notes are on the crystal's structure and ground state.", "The gap in r²SCAN is typically 20 to 30% too narrow, by our tests."], "values": {"net_doping_per_cm3": [1e+18, 1e+19, 1e+20, 1e+21], "seebeck_coefficient_microvolt_per_K": {"300 K": [-342, -159, -44, null], "600 K": [-432, -240, -86, null], "900 K": [-487, -292, -121, null]}, "seebeck_coefficient_with_scattering_by_density_of_states_microvolt_per_K": {"300 K": [-296, null, -25, null], "600 K": [-383, -193, -51, null], "900 K": [-434, -241, -78, null]}, "seebeck_coefficient_by_axis_microvolt_per_K": {"a": {"300 K": [-342, -159, -44, null], "600 K": [-433, -240, -86, null], "900 K": [-487, -292, -121, null]}, "c": {"300 K": [-342, -159, -44, null], "600 K": [-432, -240, -85, null], "900 K": [-486, -291, -121, null]}}, "conductivity_over_relaxation_time_1e18_per_ohm_m_s": {"300 K": [0.089, 0.88, 8.0, null], "600 K": [0.086, 0.85, 7.8, null], "900 K": [0.082, 0.82, 7.6, null]}, "conductivity_over_relaxation_time_by_axis_1e18_per_ohm_m_s": {"a": {"300 K": [0.086, 0.85, 7.7, null], "600 K": [0.082, 0.82, 7.5, null], "900 K": [0.079, 0.79, 7.3, null]}, "c": {"300 K": [0.097, 0.95, 8.6, null], "600 K": [0.093, 0.92, 8.4, null], "900 K": [0.089, 0.88, 8.2, null]}}, "fermi_level_above_the_conduction_band_bottom_eV": {"300 K": [-0.04, 0.04, 0.24, null], "600 K": [-0.13, 0.0, 0.23, null], "900 K": [-0.24, -0.06, 0.21, null]}, "conductivity_mass_in_electron_masses": {"300 K": [0.32, 0.32, 0.35, null], "600 K": [0.33, 0.33, 0.36, null], "900 K": [0.34, 0.34, 0.37, null]}, "seebeck_mass_in_electron_masses": {"300 K": [0.31, 0.31, 0.32, null], "600 K": [0.31, 0.31, 0.32, null], "900 K": [0.32, 0.32, 0.33, null]}, "highest_power_factor_over_relaxation_time_1e10_W_per_m_K2_s": {"300 K": null, "600 K": 6.3, "900 K": 11}, "doping_at_that_power_factor_per_cm3": {"300 K": null, "600 K": 4e+19, "900 K": 8e+19}, "seebeck_coefficient_at_that_power_factor_microvolt_per_K": {"300 K": null, "600 K": -136, "900 K": -135}, "gap_of_these_bands_eV": 2.12}, "structure": {"cell": {"a": 4.668, "c": 9.264}, "sites": [["Mg", "2a", 0, 0, 0], ["Sb", "4e", 0, 0, 0.3323], ["O", "4f", 0.3101, 0.3101, 0], ["O", "8j", 0.3016, 0.3016, 0.328]], "relaxed_in": "r²SCAN", "starting_structure": "a measured one from the Crystallography Open Database"}, "ground_state": {"method": "r²SCAN", "program": "dft", "energy_above_hull_meV_per_atom": 0, "magnetic_order": "none"}, "notes_on_the_results": {"notes": ["The bands have a gap of 2.12 eV, against a gap of 2.11 eV without spin–orbit coupling.", "Within 0.3 eV of their bottom, the conduction bands have minima at Γ (one valley).", "The sums count the calculated bands' states within 1.2 eV of the band edges, with BoltzTraP2's limit on the Fermi function's argument (fd._FD_XMAX) set to 60. For the second set, our script finds the mean squared velocity at each energy in bins of 0.005 meV, on up to eight randomly shifted k-meshes.", "BoltzTraP2 interpolated the bands from 199 k-points that symmetry leaves distinct, and misses further points near the edges by about 1 meV. The crystal's lattice planes lie up to 9.3 Å apart, so each k-point near a band edge was put on a line of 12 across the zone, at right angles to those planes. As a check, the sums were repeated with lines of half as many, and with a Fourier series that is smoother from one line to the next, each time with other random shifts. That changes the given tables of Seebeck coefficients and conductivities by 5% or less, with a coefficient's size taken as at least 86 μV/K and at most 500. Any that it changes by over 5%, or doesn't give, is null, as is an axis's coefficient wherever its conductivity is. So is any mass or power factor that rests on one, or itself changes by over 10%, or whose best doping isn't settled.", "A Seebeck coefficient is also null where the Fermi level would lie over 0.5 eV beyond the gap, which wasn't calculated."]}, "run_times": {"this_property": ["r²SCAN+SOC single point with band energies, 4 runs (18 atoms, 75 k-points): from 12 s (bands at 22 k-points) to 58 s (bands at 130 k-points) on 16 vCPUs, summing to 1.7 min.", "BoltzTraP2, band interpolation and Boltzmann transport, 3 runs (18 atoms, 11 bands): from 9 s to 11 s (both of those: 199 irreducible k-points) on 4 vCPUs (AMD EPYC), summing to 29 s.", "BoltzTraP2, band interpolation and search for valleys (18 atoms, 11 bands, 75 irreducible k-points): 2 s on 4 vCPUs (AMD EPYC).", "Together these used 30 vCPU-minutes."]}}